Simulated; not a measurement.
{"formula": "Ag6SiF12", "space_group": "R-3", "property": "magnetocrystalline anisotropy and orbital moments", "method": {"name": "r²SCAN with spin–orbit coupling, by second variation with a local stand-in for r²SCAN's exchange–correlation kernel in the spins' response", "program": "dft", "known_error": "On 20 ferromagnetic metals in our tests, given their measured structures and orders, it had the measured easy direction for 15 and the anisotropy constant within a factor of two for 10, but another order can reverse its sign."}, "notes": ["These values belong to the calculated collinear order, which may well not be the real one, and another order would have others.", "The finest k-mesh has 1,280 points, with 153 empty bands and a smearing of 0.1 eV.", "An element's sites are numbered as they come in the structure.", "The remaining notes are on the crystal's structure and ground state.", "Without a U, r²SCAN can turn an insulating oxide or halide with moments into a metal.", "r²SCAN can give a metal moments that are too large, or that the real one lacks, and can choose the wrong order."], "caution": "The crystal's structure or ground state is in some doubt; see the notes after the results.", "values": {"anisotropy_constant_MJ_per_m3": null}, "structure": {"cell": {"a": 9.944, "c": 9.574}, "sites": [["Ag", "18f", 0.044, 0.2471, 0.6547], ["Si", "3a", 0, 0, 0], ["F", "18f", 0.0241, 0.2343, 0.3992], ["F", "18f", 0.0597, 0.1605, 0.8986]], "relaxed_in": "r²SCAN", "starting_structure": "a calculated one from the Open Quantum Materials Database"}, "ground_state": {"method": "r²SCAN", "program": "dft", "energy_above_hull_meV_per_atom": 9, "magnetic_order": "ferromagnetic", "kind_of_order_is_decided_in_this_method": false}, "notes_on_the_results": {"notes": ["None of the figures below is given as a value, since it is an oxide or a halide that comes out as a metal, which is often false and then spoils the anisotropy.", "Spin–orbit coupling is added to the collinear state by second variation. In r²SCAN the spin moments within atomic spheres are Ag 0.22, F1 0.09 μB. The net spin moment gives μ₀M = 0.09 T.", "The easy axis comes out as c. Spins at right angles to it, along a, cost 0.120 meV per magnetic atom more, so K = 0.42 MJ/m³, to within about 0.85 from the k-points and their smearing.", "Orbital moments within atomic spheres, in second variation, with the spins along c and then along a, and positive where parallel to the atom's spin: Ag 0.090 and 0.057; F1 −0.013 and −0.006 μB.", "The remaining notes are on the crystal's structure and ground state.", "The magnetic order is undecided, since the lowest states are too close to rank with confidence.", "The ground state's Fermi level lies about 0.3 eV below a gap of about 1.7 eV, with 2 holes between them for every 19 atoms."]}, "run_times": {"this_property": ["r²SCAN single point with force-theorem magnetic anisotropy, 2 runs (19 atoms, 160 k-points, spin-polarised): 58 s and 3.0 min (1,280-point k-mesh for the non-self-consistent bands) on 16 vCPUs (AMD EPYC).", "pymatgen, Ewald sums of magnetic dipoles: 1 s on 4 vCPUs (AMD EPYC).", "Together these used 64 vCPU-minutes."]}}